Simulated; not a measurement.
{"formula": "YIrBi", "space_group": "P-62m", "property": "Mössbauer parameters", "of": {"nucleus": "193Ir"}, "method": {"name": "r²SCAN", "program": "dft", "known_error": "These runs use's own PAW data, which differ from the ground state's."}, "notes": ["Spin–orbit coupling is left out, which can move the gradients at and beside Ir and Bi. In our tests it moved some heavy elements' by next to nothing, and Bi's in Bi₂Se₃ by over half."], "structure": {"cell": {"a": 7.602, "c": 4.028}, "sites": [["Y", "3f", 0.3983, 0, 0], ["Ir", "1a", 0, 0, 0], ["Ir", "2d", "1/3", "2/3", 0.5], ["Bi", "3g", 0.7329, 0, 0.5]], "relaxed_in": "r²SCAN", "starting_structure": "a calculated one from the Open Quantum Materials Database"}, "values": {"sites": {"Ir1": {"isomer_shift_mm_per_s": -0.12, "quadrupole_splitting_mm_per_s": 1.72, "Vzz_1e21_V_per_m2": 11.2, "asymmetry": 0, "Vzz_axis": "along c"}, "Ir2": {"isomer_shift_mm_per_s": 0.02, "quadrupole_splitting_mm_per_s": 3.69, "Vzz_1e21_V_per_m2": 23.9, "asymmetry": 0, "Vzz_axis": "along c"}}, "mean_isomer_shift_mm_per_s": -0.03}, "ground_state": {"method": "r²SCAN", "program": "dft", "energy_above_hull_meV_per_atom": 112, "magnetic_order": "none"}, "notes_on_the_results": {"notes": ["The parameters are for atoms at rest. Velocities are for the γ ray of 73 keV. The splitting has the sign of eQVzz, for the ground level's tabulated quadrupole moment Q of +751 mb (Stone, IAEA, INDC(NDS)-0833, 2021). A site's number counts its element's sites in the structure's order.", "By Löwdin's projections in the DFT code, Ir1's d orbitals hold 8.17 electrons, and dxy + dx²−y² − (dxz + dyz)/2 − dz² is +0.15, with z along the axis of Vzz; Ir2's d orbitals hold 8.29 electrons, and dxy + dx²−y² − (dxz + dyz)/2 − dz² is +0.01, with z along the axis of Vzz. These counts move charge from anions to cations, so they compare only between sites with like neighbours, and to about 0.03 electron. A positive imbalance makes Vzz more positive, but uneven p orbitals, which aren't counted, often outweigh it.", "The isomer shift is against Ir metal, from the density at the nucleus by a straight line that is fitted to the measured shifts of 7 sites. So few sites make the known error itself unsure, and five of them are complex ions, which we calculated in salts of our own choice."]}, "run_times": {"this_property": ["r²SCAN single point with electric field gradients (9 atoms, 2,420 k-points): 87 s on 4 vCPUs (Intel Xeon).", "r²SCAN single point with electric field gradients on a coarser k-mesh as a check (9 atoms, 1,296 k-points): 2.6 min on 4 vCPUs (Intel Xeon).", "r²SCAN single point (9 atoms, 588 k-points): 44 s on 4 vCPUs (Intel Xeon).", "Together these used 19 vCPU-minutes."]}}